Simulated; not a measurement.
{"formula": "Gd2RuO6", "space_group": "C2/c", "property": "vacancy", "of": {"defect": "Gd vacancy", "site": ["Gd", "4e", 0, 0.6333, 0.25], "charge": 0}, "method": {"name": "r²SCAN supercell, relaxed in a fixed cell", "program": "dft", "known_error": "In 25 pure metals the vacancy's energy was 0.3 eV from the measured one on average and up to 1.1 eV off, and five vacancies other than O's in compounds with a gap were 0.2 to 1.1 eV too low; no alloy or metallic compound was checked, and of magnetic compounds only two oxides, whose O vacancies were 0.3 and 0.9 eV too high."}, "notes": ["It is in an antiferromagnetic supercell of 72 atoms that repeats every 10.0 Å.", "In the compound the chemical potential of Gd is at most its element's, and wherever it is lower, the vacancy costs less by as much.", "Only the neutral defect was calculated, though in a crystal with a gap a charged one may cost less.", "An element's sites are numbered in the order in which the structure lists them.", "The remaining notes are on the crystal's structure and ground state.", "r²SCAN can choose the wrong magnetic order, or give one to a crystal that really has none."], "caution": "Some of these results are doubtful; see the notes after them.", "structure": {"cell": {"a": 16.333, "b": 11.218, "c": 5.443, "beta": 108.43}, "sites": [["Gd", "4e", 0, 0.1074, 0.25], ["Gd", "4e", 0, 0.6333, 0.25], ["Gd", "8f", 0.176, 0.1099, 0.8749], ["Ru", "8f", 0.1506, 0.3523, 0.45], ["O", "8f", 0.0738, 0.2362, 0.5872], ["O", "8f", 0.0782, 0.4646, 0.4865], ["O", "8f", 0.0929, 0.0184, 0.0716], ["O", "8f", 0.1066, 0.2797, 0.1425], ["O", "8f", 0.2298, 0.2964, 0.7378], ["O", "8f", 0.2313, 0.4476, 0.3702]], "relaxed_in": "r²SCAN", "starting_structure": "a guess, made by putting other elements into another crystal's structure, and relaxing or resizing it with learned potentials"}, "values": {"formation_energy_with_its_atom_put_in_its_element_eV": 11.29, "the_same_with_no_atom_moved_eV": 13.08, "element_as": "ferromagnetic hcp Gd (space group P6_3/mmc)", "change_of_net_moment_muB": null}, "ground_state": {"method": "r²SCAN", "program": "dft", "energy_above_hull_meV_per_atom": 15, "magnetic_order": "antiferromagnetic", "kind_of_order_is_decided_in_this_method": false}, "notes_on_the_results": {"notes": ["Of the sites that DFT relaxed, the cheapest is Gd2.", "Relaxing moves the nearest atoms: 8 O by 0.07 to 0.27 Å outwards.", "It has a net moment of 8.23 μB. This cell's electrons don't divide between the spins in whole numbers, as a lone defect's would, so its moment is unsure. The crystal's gap in r²SCAN is 0.98 eV, and the vacancy leaves 2.0 empty states in it, about 0.6 eV above the valence band, and 1.0 empty states about 0.1 eV above the valence band. Further empty levels lie down to about 0.2 eV under the conduction band.", "Many real oxides, nitrides and halides trap a hole on one or two anions beside a cation's vacancy, and a functional without exact exchange tends to spread it. So such a vacancy's empty levels may lie much deeper in the gap, and nothing here shows that it is a shallow acceptor.", "A learned potential (PET-OMat) gave DFT its first guess, and found no other low minimum by pushing the atoms around this vacancy. From the undistorted crystal, DFT reached the same energy. Eight further starting structures for DFT, on one of the sites, had a new bond between two of the vacancy's anions, or one anion moved into the empty site. Those gave no clearly lower form. Also relaxed: Gd2 from a starting structure with bonded anions, 1.03 eV higher (its largest move is O's 1.43 Å and its shortest new contact is O–O at 1.33 Å); Gd2 from a starting structure with an anion in the empty site, 1.12 eV higher (its largest move is O's 1.04 Å and its shortest new contact is O–Ru at 2.36 Å); Gd2 from a starting structure with bonded anions, 1.13 eV higher (its largest move is O's 1.04 Å and its shortest new contact is O–O at 1.42 Å); Gd2 from a starting structure with an anion in the empty site, 1.38 eV higher; Gd2 from a starting structure with an anion in the empty site, 4.32 eV higher. Further sites were relaxed only with that potential, which puts Gd3, another Gd3 and Gd1 higher, though it can misrank them.", "The remaining notes are on the crystal's structure and ground state.", "The magnetic order is undecided, since the lowest states are too close to rank with confidence.", "Without a U, the gap in r²SCAN of a compound with moments on an open d shell can be several times too narrow.", "The ground state leaves out spin–orbit coupling, which is strong on Ru, and can change or remove the moments, and with them the order and any gap."]}, "run_times": {"this_property": ["The learned potential PET-OMat, relaxations of a supercell with a vacancy (71 atoms, 4 defect positions): 2.2 min on 16 vCPUs (AMD EPYC).", "r²SCAN relaxation in a fixed cell, 11 runs (12 k-points, spin-polarised): from 1.9 min (72 atoms, 7 steps) to 10 min (71 atoms, 33 steps) on 16 vCPUs (AMD EPYC), summing to 55 min.", "r²SCAN single point, 10 runs (spin-polarised): from 30 s (72 atoms, 12 k-points) to 4.2 min (71 atoms, 48 k-points) on 16 vCPUs (AMD EPYC), summing to 15 min.", "Together these used 19 vCPU-hours.", "Its runs, timed or not, include those on the perfect crystal, but not any shared ones behind its element's energy."]}}